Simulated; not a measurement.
{"formula": "MgFeIr4Ga2", "space_group": "P4/mmm", "property": "Bader charges", "method": {"name": "r²SCAN, with Bader's analysis of the density", "program": "our DFT code", "known_error": "In our tests on over 100 crystals, our DFT code's and VASP's mean charges of an element differed by 0.01 e in the median, and by about 0.3 e at most, in perchlorates, where our DFT code's match a calculation with all the electrons."}, "notes": ["Sites are numbered by element in the order of the structure's list, and are given only where an element's atoms differ by 0.05 e or more.", "A Bader charge is not an oxidation state: in a salt it's usually smaller, and in an alloy it also counts how the atoms share the space.", "Our own script averages the atoms' charges, and gives any maximum of the density on a bond between two like atoms of a non-metal or metalloid to those atoms.", "Electrons between the atoms, as in an electride, count as an atom's unless the density has a maximum there.", "The values leave out spin–orbit coupling.", "The remaining notes are on the crystal's structure and ground state.", "r²SCAN can give a metal moments that are too large, or that the real one lacks, and can choose the wrong order."], "structure": {"cell": {"a": 4.276, "c": 6.046}, "sites": [["Mg", "1a", 0, 0, 0], ["Fe", "1d", 0.5, 0.5, 0.5], ["Ir", "4i", 0, 0.5, 0.257], ["Ga", "1b", 0, 0, 0.5], ["Ga", "1c", 0.5, 0.5, 0]], "relaxed_in": "r²SCAN", "starting_structure": "a calculated one from the Open Quantum Materials Database"}, "values": {"mean_charges_e": {"Mg": 1.63, "Fe": 0.89, "Ir": -1.03, "Ga": 0.8}, "charges_of_unlike_sites_e": {"Ga1": 0.86, "Ga2": 0.73}, "mean_basin_volumes_Å3": {"Mg": 4.6, "Fe": 9.1, "Ir": 19.2, "Ga": 10.1}}, "ground_state": {"method": "r²SCAN", "program": "our DFT code", "energy_above_hull_meV_per_atom": 0, "magnetic_order": "ferromagnetic"}, "run_times": {"this_property": ["Our DFT code, r²SCAN single point with Bader charges (8 atoms, 768 k-points, spin-polarised): 63 s on 4 vCPUs (AMD EPYC)."]}}